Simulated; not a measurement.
{"formula": "Ba2CaCrN4", "space_group": "Pmmn", "property": "lattice thermal conductivity", "of": {"temperature_K": 300}, "method": {"name": "harmonic phonons by finite displacements in r²SCAN", "program": "Our DFT code for the forces and phonopy 4.13 for the interpolation, with our own scripts for the force constants and sums", "known_error": "In our tests of r²SCAN, 11 of 136 crystals with a measured structure had an imaginary mode, and in 7 crystals whose lowest mode was at 20i to 73i cm⁻¹, VASP's lay within 9 cm⁻¹ of it."}, "notes": ["Wavevectors q are in the reciprocal axes of the conventional cell."], "values": {"conductivity_W_per_m_K": null}, "structure": {"origin_choice": 2, "cell": {"a": 5.958, "b": 7.669, "c": 6.284}, "sites": [["Ba", "4e", 0.25, 0.0046, 0.231], ["Ca", "2a", 0.25, 0.25, 0.7653], ["Cr", "2b", 0.25, 0.75, 0.8057], ["N", "4e", 0.25, 0.5574, 0.6605], ["N", "4f", 0.5172, 0.25, 0.024]], "relaxed_in": "r²SCAN", "starting_structure": "a calculated one from the Alexandria database"}, "ground_state": {"method": "r²SCAN", "program": "our DFT code", "energy_above_hull_meV_per_atom": 96, "magnetic_order": "none"}, "notes_on_the_results": {"notes": ["No conductivity was calculated, since the Boltzmann equation needs every phonon to be real.", "There are imaginary modes at 1 of the 8 wavevectors that were calculated. The lowest calculated mode is 50i cm⁻¹ at q = (0, 0, 1/2). It has 52% of its kinetic energy on Ba, 20% on N, 14% on Cr and 13% on Ca, and moves the atoms mostly along b. N moves furthest. So the crystal would distort at 0 K, unless zero-point motion prevents it. Heat can make such a structure stable, which harmonic phonons can't show.", "The remaining notes are on the crystal's structure and ground state.", "At its size, the gap in r²SCAN is typically 20 to 40% too narrow, by our tests, and can be under half the real one."]}, "run_times": {"this_property": ["Our DFT code, r²SCAN single point (16 atoms, 128 k-points): 22 s on 4 vCPUs (AMD EPYC).", "Our DFT code, r²SCAN single point, 66 runs: from 12 s (16 atoms, 128 k-points) to 52 s (32 atoms, 64 k-points) on 16 vCPUs, summing to 34 min.", "Our DFT code, r²SCAN DFPT permittivity and Born charges with their ground state (16 atoms, 72 k-points, further k-points of its own for the field's response): 28 s on 16 vCPUs (Intel Xeon).", "phonopy, phonon spectrum and thermal properties from given force constants (16 atoms): 4 s on 4 vCPUs (AMD EPYC).", "phonopy, phonon density of states from given force constants (16 atoms): 2 s on 4 vCPUs (AMD EPYC).", "Together these used 9.2 vCPU-hours."]}}